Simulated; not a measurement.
{"series": "Core levels after adsorption of the β-diketones on bare C54-TiSi₂(001)", "what_changes": "the end groups", "about": "These values are gathered from the members' own records, and the series may have further members that aren't given here. A pair of members is compared in the methods that have both. The methods disagree on it if two put it in opposite orders, each by more than any stated margin, and it's otherwise too close to tell if one is within that margin. Signs are counted likewise. A percentage is null where the mean size is within the margin. Agreement between methods doesn't show that they're right.", "quantities": [{"quantity": "O 1s binding energy from the Fermi level, in eV", "methods_and_checks": ["Plane-wave PAW DFT in VASP 6.6.1, as the difference of total energies with and without a core hole, corrected on a surface for the hole's periodic images. Each functional takes the same structure, which r²SCAN+rVV10 in our DFT code relaxed, mostly from a learned potential's proposal. Each element's binding energies are tied to one measured line, so the functionals' agreement on their size shows little, and it's their changes between members that test them. The runs have a frozen core, and on our test molecules r²SCAN's 2p shifts of Al, Si, P and S were on average 6 to 7% larger than all-electron PySCF's, by up to 0.6 eV, and some metals' were off by as large a share or more. A small shift whose initial- and final-state parts nearly cancel can be off by a larger one. A member with unlike atoms of an element gives the sort that its note names. Unless the quantity names an element, that atom can be of another element from one member to the next, as the one that binds comes first. Outside metals each face has its own zero, its vacuum level, so a change of binding energy between faces includes that of their potentials, and spectra wouldn't show it as it stands. Members can differ in their site and coverage, and their own records have the known errors."], "members": [{"member": "Hacac", "note": "1s of O in Hacac, bonded to C, and to Ti of the surface; its sort is unchecked against measurements", "r²SCAN": 531.45, "RPBE": 531.38, "PBEsol": 531.57}, {"member": "Hhfac", "note": "1s of O in Hhfac, bonded to H and C, and to Ti of the surface; its sort is unchecked against measurements", "r²SCAN": 534.25, "RPBE": 534.07, "PBEsol": 534.18}], "agreement": {"margin": 0.1, "all methods": {"on_each_member's_sign": {"agree": 2, "disagree": 0}, "on_each_pair's_order": {"agree": 1, "disagree": 0}}, "RPBE against r²SCAN": {"on_each_member's_sign": {"agree": 2, "disagree": 0}, "on_each_pair's_order": {"agree": 1, "disagree": 0}, "mean_difference": -0.125, "mean_absolute_difference_as_percent_of_the_mean_size": 0.0, "mean_absolute_difference_in_changes_between_members_as_percent_of_their_mean_size": 3.9}, "PBEsol against r²SCAN": {"on_each_member's_sign": {"agree": 2, "disagree": 0}, "on_each_pair's_order": {"agree": 1, "disagree": 0}, "mean_difference": 0.025, "mean_absolute_difference_as_percent_of_the_mean_size": 0.0, "mean_absolute_difference_in_changes_between_members_as_percent_of_their_mean_size": 6.8}}}, {"quantity": "shift of the named atom's line from the free molecule's, in eV", "methods_and_checks": ["Plane-wave PAW DFT in VASP 6.6.1, as the difference of total energies with and without a core hole, corrected on a surface for the hole's periodic images. Each functional takes the same structure, which r²SCAN+rVV10 in our DFT code relaxed, mostly from a learned potential's proposal. Each element's binding energies are tied to one measured line, so the functionals' agreement on their size shows little, and it's their changes between members that test them. The runs have a frozen core, and on our test molecules r²SCAN's 2p shifts of Al, Si, P and S were on average 6 to 7% larger than all-electron PySCF's, by up to 0.6 eV, and some metals' were off by as large a share or more. A small shift whose initial- and final-state parts nearly cancel can be off by a larger one. A member with unlike atoms of an element gives the sort that its note names. Unless the quantity names an element, that atom can be of another element from one member to the next, as the one that binds comes first. Outside metals each face has its own zero, its vacuum level, so a change of binding energy between faces includes that of their potentials, and spectra wouldn't show it as it stands. Members can differ in their site and coverage, and their own records have the known errors."], "members": [{"member": "Hacac", "note": "1s of O in Hacac, bonded to C, and to Ti of the surface; counted from free Hacac's O bonded to C; its sort is unchecked against measurements", "r²SCAN": -2.0, "RPBE": -2.08, "PBEsol": -1.92}, {"member": "Hhfac", "note": "1s of F in Hhfac, bonded to C, and to Ti of the surface; counted from free Hhfac's F bonded to C (the mean of 3 such atoms, at 694.56 eV in r²SCAN, which lie from 694.52 to 694.63); its sort is unchecked against measurements", "r²SCAN": -2.37, "RPBE": -2.51, "PBEsol": -2.42}], "agreement": {"margin": 0.1, "all methods": {"on_each_member's_sign": {"agree": 2, "disagree": 0}, "on_each_pair's_order": {"agree": 1, "disagree": 0}}, "RPBE against r²SCAN": {"on_each_member's_sign": {"agree": 2, "disagree": 0}, "on_each_pair's_order": {"agree": 1, "disagree": 0}, "mean_difference": -0.11, "mean_absolute_difference_as_percent_of_the_mean_size": 5.0, "mean_absolute_difference_in_changes_between_members_as_percent_of_their_mean_size": 16.2}, "PBEsol against r²SCAN": {"on_each_member's_sign": {"agree": 2, "disagree": 0}, "on_each_pair's_order": {"agree": 1, "disagree": 0}, "mean_difference": 0.015, "mean_absolute_difference_as_percent_of_the_mean_size": 3.0, "mean_absolute_difference_in_changes_between_members_as_percent_of_their_mean_size": 35.1}}}, {"quantity": "C 1s binding energy from the Fermi level, in eV", "methods_and_checks": ["Plane-wave PAW DFT in VASP 6.6.1, as the difference of total energies with and without a core hole, corrected on a surface for the hole's periodic images. Each functional takes the same structure, which r²SCAN+rVV10 in our DFT code relaxed, mostly from a learned potential's proposal. Each element's binding energies are tied to one measured line, so the functionals' agreement on their size shows little, and it's their changes between members that test them. The runs have a frozen core, and on our test molecules r²SCAN's 2p shifts of Al, Si, P and S were on average 6 to 7% larger than all-electron PySCF's, by up to 0.6 eV, and some metals' were off by as large a share or more. A small shift whose initial- and final-state parts nearly cancel can be off by a larger one. A member with unlike atoms of an element gives the sort that its note names. Unless the quantity names an element, that atom can be of another element from one member to the next, as the one that binds comes first. Outside metals each face has its own zero, its vacuum level, so a change of binding energy between faces includes that of their potentials, and spectra wouldn't show it as it stands. Members can differ in their site and coverage, and their own records have the known errors."], "members": [{"member": "Hacac", "note": "1s of C in Hacac, bonded to 2 C and O, and to Si of the surface; its sort is unchecked against measurements", "r²SCAN": 286.11, "RPBE": 286.03, "PBEsol": 286.17}, {"member": "Hhfac", "note": "1s of C in Hhfac, bonded to O and 2 C, and to Si of the surface; its sort is unchecked against measurements", "r²SCAN": 286.88, "RPBE": 286.75, "PBEsol": 286.88}], "agreement": {"margin": 0.1, "all methods": {"on_each_member's_sign": {"agree": 2, "disagree": 0}, "on_each_pair's_order": {"agree": 1, "disagree": 0}}, "RPBE against r²SCAN": {"on_each_member's_sign": {"agree": 2, "disagree": 0}, "on_each_pair's_order": {"agree": 1, "disagree": 0}, "mean_difference": -0.105, "mean_absolute_difference_as_percent_of_the_mean_size": 0.0, "mean_absolute_difference_in_changes_between_members_as_percent_of_their_mean_size": 6.5}, "PBEsol against r²SCAN": {"on_each_member's_sign": {"agree": 2, "disagree": 0}, "on_each_pair's_order": {"agree": 1, "disagree": 0}, "mean_difference": 0.03, "mean_absolute_difference_as_percent_of_the_mean_size": 0.0, "mean_absolute_difference_in_changes_between_members_as_percent_of_their_mean_size": 7.8}}}, {"quantity": "shift from the substrate's own line, of a surface atom that the species has changed, in eV", "methods_and_checks": ["Plane-wave PAW DFT in VASP 6.6.1, as the difference of total energies with and without a core hole, corrected on a surface for the hole's periodic images. Each functional takes the same structure, which r²SCAN+rVV10 in our DFT code relaxed, mostly from a learned potential's proposal. Each element's binding energies are tied to one measured line, so the functionals' agreement on their size shows little, and it's their changes between members that test them. The runs have a frozen core, and on our test molecules r²SCAN's 2p shifts of Al, Si, P and S were on average 6 to 7% larger than all-electron PySCF's, by up to 0.6 eV, and some metals' were off by as large a share or more. A small shift whose initial- and final-state parts nearly cancel can be off by a larger one. A member with unlike atoms of an element gives the sort that its note names. Unless the quantity names an element, that atom can be of another element from one member to the next, as the one that binds comes first. Outside metals each face has its own zero, its vacuum level, so a change of binding energy between faces includes that of their potentials, and spectra wouldn't show it as it stands. Members can differ in their site and coverage, and their own records have the known errors."], "members": [{"member": "Hacac", "note": "2p3/2 of surface Ti bonded to 8 Si, and to O of the species; its sort is unchecked against measurements", "r²SCAN": 0.71, "RPBE": 0.65, "PBEsol": 0.65}, {"member": "Hhfac", "note": "2p3/2 of surface Ti bonded to 8 Si, and to O of the species; its sort is unchecked against measurements", "r²SCAN": 0.64, "RPBE": 0.58, "PBEsol": 0.58}], "agreement": {"margin": 0.1, "all methods": {"on_each_member's_sign": {"agree": 2, "disagree": 0}, "on_each_pair's_order": {"agree": 0, "disagree": 0, "too_close_to_tell": 1}}, "RPBE against r²SCAN": {"on_each_member's_sign": {"agree": 2, "disagree": 0}, "on_each_pair's_order": {"agree": 0, "disagree": 0, "too_close_to_tell": 1}, "mean_difference": -0.06, "mean_absolute_difference_as_percent_of_the_mean_size": 8.9, "mean_absolute_difference_in_changes_between_members_as_percent_of_their_mean_size": null}, "PBEsol against r²SCAN": {"on_each_member's_sign": {"agree": 2, "disagree": 0}, "on_each_pair's_order": {"agree": 0, "disagree": 0, "too_close_to_tell": 1}, "mean_difference": -0.06, "mean_absolute_difference_as_percent_of_the_mean_size": 8.9, "mean_absolute_difference_in_changes_between_members_as_percent_of_their_mean_size": null}}}]}